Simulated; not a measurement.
{"film": "amorphous In–Ga–Zn oxide (In:Ga:Zn = 4:2:3)", "defect": "one added H", "method": "Plane-wave PAW DFT in VASP 6.6.1, with the potentials In_d, Ga_d_GW, Zn, O and H, at 450 eV, in a periodic amorphous cell of about 72 metal atoms, made self-consistent at the one k-point (¼, ¼, ¼). Each run begins with a rough one in PBEsol, which in a charged cell gives a BRMIX warning, as it starts from neutral atoms. Every run is a single point at a structure that r²SCAN relaxed in our DFT code, in a cell that a learned potential had quenched. A defect's structure is a minimum from a search about one site. It needn't be the lowest there, nor its charge the stable one. The cell has one defect for about 100 O, and a uniform background cancels any charge. Its O are matched to the perfect film's by the least movement, which also names any vacant site, and a distance from the defect is from the nearest of that site and its H. r²SCAN and LAK are meta-GGAs, and HSE06 is a screened hybrid. A shift is a core electron's binding energy, as XPS sees it, less its element's mean in the perfect cell. An initial-state shift has no hole, and is that of the depth of r²SCAN's 1s level, for the metals too. A shift with the hole comes from the cost in total energy of taking an electron from one atom's O 1s, In 3d, Ga 2p or Zn 2p shell and out of the cell, while the valence electrons relax, without spin, and the atoms and the other core electrons are held. That cost less the 1s level's depth is set against its mean over eight O, or two atoms of that metal, drawn at random from the perfect cell, and the difference is added to the initial-state shift. A defect's cell is aligned with the perfect one on the levels of the half of the atoms that lie furthest from the defect. The atoms described are any hydroxyl's O, the nearest metal to any H on metal and, where electrons are trapped, the nearby metal or pair of metals whose spheres gain most s electrons in r²SCAN. Beside an H, those must also match the metals that hold the electrons in our DFT code. If that leaves no O or no metal, the most changed one is added, which is that within 4 Å whose 1s level the defect moves most, up or down. In, Ga and Zn count as bonded to O within 2.65, 2.35 and 2.5 Å, and to H within 2.45, 2.2 and 2.25, and H to O within 1.3.", "film's_making": "The film is modelled by 6 cubic, periodic and stoichiometric cells of 168 atoms, with no surface and no hydrogen of their own. A learned potential cooled each from a melt, at 10 K/ps from 1,900 to 700 K, at no pressure. 2 more of this film's cells were dropped for beginning to crystallise. r²SCAN relaxed the cells to zero pressure, though a cube keeps a shear stress of about 1 GPa, and aged them: it put a vacancy (neutral, and +2) or a proton at each O, or a hydride beside each metal atom, relaxed, undid that and relaxed again, and kept any form that was over 0.04 eV lower with no O–O or metal–metal bond. A wider search can still find lower ones. A sputtered or ALD film isn't made so, and its structure may differ.", "known_errors": "An initial-state shift can have the wrong sign beside a defect: in our first 450 or so defects, r²SCAN's hole added 0.4 to 1.0 eV at a hydroxyl, and took 0.3 to 1.0 eV from a metal with trapped electrons, 0.2 ± 0.1 from a hydride's metal and 0.1 ± 0.2 from an O beside a vacancy. Beside a charged defect that was alone, with no free carriers, the shifts would be roughly 0.2 eV higher for each positive charge and lower for each negative one, which can be 100% of them, and that isn't added. The few drawn atoms leave the zero of the shifts with a hole unsure by about 0.04 eV, or 8% of a shift of 0.5 eV. In five defects' cells, a cutoff of 600 eV or four k-points moved r²SCAN's shifts by at most 0.01 eV, or 2% of their mean size. Between gases, such shifts were within about 5% of those of PySCF with all electrons, though each metal had only two or three gases. No larger cell was tried, and no second code has repeated a film.", "lab_check": "Against hydroxyls' measured O 1s shifts in eight crystalline hydroxides and oxyhydroxides, r²SCAN's were 14% (0.16 eV) off on average, mostly too small, which passes our bar of 25%. LAK's and HSE06's were 12% off. In amorphous InGaZnO₄, ZnGa₂O₄ and ZnAl₂O₄, seven separations of O 1s from a metal's line, less the same in that metal's own oxide, were 92% (0.23 eV) off in r²SCAN, which misses that bar, though the sources themselves scatter by 0.1 to 0.3 eV. The shifts of metal–metal bonds in GaSe and InSe had the right sign and were 33% too small, but are too few for a test. No shift at a vacancy or a hydride was checked.", "series": "XPS shifts: added H atoms in amorphous In–Ga–Zn oxide (In:Ga:Zn = 4:2:3)", "cell": {"name": "cell 2, site 73", "atoms_with_no_defect": "In32 Ga16 Zn24 O96", "side_Å": 12.93, "film's_density_g/cm³": 6.04}, "charge": "+1", "hydrogen_is": "a hydroxyl", "atoms_within_4_Å_of_the_defect_or_described_below,_by_their_numbers_in_this_cell,_xyz_in_Å": "H 168: 0.00 0.00 0.00; O 88: 0.03 -0.70 0.67; O 72: 0.06 0.82 -1.78; Ga 36: 1.54 -0.27 -1.79; Zn 64: -1.17 2.17 0.37; O 112: 2.49 0.17 -0.24; In 23: -1.93 -1.34 0.86; O 134: -2.42 0.67 0.03; Zn 50: -1.96 0.27 -1.83; In 14: 1.96 -0.70 1.74; O 160: 1.04 -2.08 -1.75; O 133: -2.02 -1.67 -1.70; O 73: 0.67 3.12 0.29; Ga 46: -0.60 -2.99 -1.32; O 93: -0.95 2.24 2.34; In 6: 2.57 2.19 0.30; Zn 69: -0.78 0.56 3.44; O 95: 1.08 0.00 3.44; O 113: 2.17 -2.70 1.39; O 122: -1.76 -1.11 3.11; O 141: -1.67 -3.40 0.21; Ga 38: -0.34 1.87 -3.31", "about_this_form": ["A wider search in r²SCAN has since found a lower form at this site and charge."], "atoms": [{"line": "O 1s of atom 88", "is": "a hydroxyl's O", "neighbours_(and_how_many_O_each_metal_has)": "In at 2.08 Å (6 O), In at 2.20 Å (5 O); H at 0.971 Å", "from_the_defect_Å": 0.97, "in_the_perfect_film": "Ga at 2.03 Å (5 O), In at 2.07 Å (5 O), In at 2.16 Å (5 O)", "moved_from_there_Å": 0.25, "initial-state_shift_in_r²SCAN_eV": 0.78, "of_which_the_change_from_the_perfect_film_eV": 1.17, "shift_with_the_hole_eV": {"r²SCAN": 1.48, "LAK": 1.65, "HSE06": 1.5}}, {"line": "Ga 2p of atom 46", "is": "the most changed metal within 4 Å", "neighbours": "O at 1.89, 1.91, 1.93, 1.98 and 2.08 Å; nearest metal Zn at 2.85 Å", "from_the_defect_Å": 3.33, "in_the_perfect_film": "O at 1.83, 1.89, 1.91, 1.99 and 2.17 Å; nearest metal Zn at 2.86 Å", "moved_from_there_Å": 0.12, "initial-state_shift_in_r²SCAN_eV": 0.49, "of_which_the_change_from_the_perfect_film_eV": 0.4, "shift_with_the_hole_eV": {"r²SCAN": 0.46, "LAK": 0.5, "HSE06": 0.48}}], "other_atoms_within_4_Å": {"columns": "the atom (and its neighbours), its distance from the defect in Å, its initial-state shift in r²SCAN, and the change in that from the perfect film, in eV", "rows": ["O 72 (Ga2Zn, was Ga2Zn2) 1.96 0.25 0.05", "Ga 36 (4 O, was 5 O) 2.38 0.05 0.04", "Zn 64 (4 O, was 5 O) 2.50 0.04 0.26", "O 112 (In3Ga) 2.50 0.57 0.21", "In 23 (6 O, was 5 O) 2.51 0.40 0.14", "O 134 (In2Zn2) 2.51 0.15 0.22", "Zn 50 (4 O) 2.69 0.24 0.03", "In 14 (5 O) 2.71 -0.11 0.21", "O 160 (InGa2Zn) 2.91 0.87 0.16", "O 133 (In2GaZn, was InGaZn) 3.12 0.41 0.19", "O 73 (In2Zn2) 3.20 0.39 0.07", "O 93 (GaZn3) 3.37 0.16 0.03", "In 6 (5 O) 3.39 0.44 0.12", "Zn 69 (4 O) 3.57 0.19 0.02", "O 95 (InZn2) 3.61 -0.17 0.03", "O 113 (In3) 3.73 -0.17 0.11", "O 122 (In2GaZn) 3.74 0.28 -0.01", "O 141 (InGaZn2) 3.80 0.66 0.17", "Ga 38 (4 O) 3.82 -0.32 0.03"]}, "initial-state_shifts_in_r²SCAN_of_the_cell's_95_O_other_than_a_hydroxyl's": {"mean_change_from_the_perfect_film_of_the_11_within_4_Å_eV": 0.11, "greatest_eV": {"here": 0.87, "at_the_same_sites_in_the_perfect_film": 0.83}, "number_over_+0.8_eV": {"here": 2, "at_the_same_sites_in_the_perfect_film": 1}}, "rough_addition_to_the_shifts_beside_the_defect_if_it_were_alone,_with_no_background_or_free_carriers,_as_a_point_charge_in_the_film's_calculated_static_permittivity_eV": 0.2, "mean_seconds_for_one_hole_on_16_vCPUs,_with_the_last_two_starting_from_r²SCAN's_orbitals": {"the start in PBEsol": 195, "r²SCAN": 287, "LAK": 412, "HSE06": 2013}, "run_times": ["r²SCAN ground state, with core levels and field gradients, in VASP, 2 runs (168 to 169 atoms): 508 to 846 s each on 16 vCPUs (AMD EPYC, Intel Xeon).", "single points with a core hole in r²SCAN, then LAK, then HSE06, in VASP, 2 runs (169 atoms): 2,253 to 3,565 s each on 16 vCPUs (AMD EPYC, Intel Xeon).", "LAK ground state, with core levels and field gradients, in VASP (169 atoms): 777 s on 16 vCPUs (AMD EPYC).", "HSE06 ground state, with core levels and field gradients, in VASP (169 atoms): 3,256 s on 16 vCPUs (AMD EPYC)."]}